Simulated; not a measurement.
{"formula": "TaNbAu2", "space_group": "Pmma", "property": "plasma frequency and Fermi velocity", "method": {"name": "r²SCAN", "program": "The DFT code and BoltzTraP2 26.3.1", "known_error": "In our tests on 28 metals, its plasma frequencies missed the measured ones by 13% in the median and were mostly too high, most of all in the magnets Fe and FeSn, at 1.7 and 2.6 times the measured."}, "notes": ["BoltzTraP2 interpolated the bands from 4344 irreducible k-points. The sums over the Fermi surface are at 300 K, without spin–orbit coupling. The plasma frequency is Drude's, unscreened. All electrons are taken to have one mean free path λ, which isn't calculated. Correlations that make electrons heavier are left out."], "structure": {"cell": {"a": 3.792, "b": 4.278, "c": 8.705}, "sites": [["Ta", "2e", 0.25, 0, 0.1282], ["Nb", "2f", 0.25, 0.5, 0.8708], ["Au", "2e", 0.25, 0, 0.6305], ["Au", "2f", 0.25, 0.5, 0.3714]], "relaxed_in": "r²SCAN", "starting_structure": "a calculated one from the Alexandria database"}, "values": {"plasma_frequency_eV": 6.06, "rms_fermi_velocity_1e5_m_per_s": 6.12, "resistivity_times_mean_free_path_1e-16_ohm_m2": 9.04, "lowest_plasma_frequency_eV": 4.88, "highest_plasma_frequency_eV": 6.81, "resistivity_times_mean_free_path_along_best_axis_1e-16_ohm_m2": 6.87, "resistivity_times_mean_free_path_along_worst_axis_1e-16_ohm_m2": 13.4}, "ground_state": {"method": "r²SCAN", "program": "dft", "energy_above_hull_meV_per_atom": 50, "magnetic_order": "none"}, "notes_on_the_results": {"notes": ["The plasma frequency is 6.81 eV along a, 6.33 along b and 4.88 along c, with a root mean square of 6.06. On their own k-mesh, these sums have 0.66 states per eV and atom at the Fermi level.", "The resistivity times λ is 6.87 × 10⁻¹⁶ Ω m² along a, 8.95 along b and 13.4 along c, with a harmonic mean of 9.04."]}, "run_times": {"this_property": ["r²SCAN single point with band energies (8 atoms, 336 k-points, bands at 100 k-points): 37 s on 4 vCPUs (Intel Xeon).", "r²SCAN single point with band energies, 11 runs (8 atoms, 336 k-points): from 7 s (bands at 320 k-points) to 52 s (bands at 1,448 k-points) on 16 vCPUs, summing to 4.0 min.", "BoltzTraP2, band interpolation and Boltzmann transport, 4 runs (8 atoms, 7 bands): from 10 s (100 irreducible k-points) to 21 s (1,651 irreducible k-points) on 4 vCPUs (Intel Xeon), summing to 55 s.", "BoltzTraP2, band interpolation and Boltzmann transport (8 atoms, 7 bands, 4,344 irreducible k-points): 78 s on 32 vCPUs (AMD EPYC).", "Together these used 1.9 vCPU-hours."]}}